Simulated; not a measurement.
{"material": "amorphous Si₇₂La₂₈ oxynitride with 69% N", "family": "silicate glasses and oxynitrides", "design": {"base": "Si", "second": "La", "second_percent": 28, "third": null, "third_percent": 0, "fourth": null, "fourth_percent": 0, "nitrogen": 69}, "nominal_atomic_percent": {"La": 11.75, "N": 40.04, "O": 17.99, "Si": 30.22}, "method": "One cell of this glass, which learned potentials quenched from the melt and DFT then relaxed. One cell's values scatter about the glass's. Springs kept the hot anions from pairing. So fast a quench leaves more disorder than a real glass has, and the composition may really crystallise or unmix. VASP then calculated the cells in r²SCAN+rVV10 at one k-point, without spin. A cell counts as relaxed if no force is over 0.15 eV/Å. A learned potential proposes how the ions follow a strain or a field, and directions in which it slides are pinned. That can leave one cell's modulus a fifth too high. The moduli are Voigt's averages, an upper bound. Neighbours are counted within 1.32 times the cation's usual distance to its three nearest anions, and their means are over the cations. The mean bond length averages each kind of bond's median. The formation energy is from the elements' crystals and molecules, whose runs had their own cutoff and k-meshes, with no correction. The electrons' responses are plain r²SCAN's. The spectrum is of independent electrons on a finer mesh, with the empty bands raised by HSE06's shift. Tauc's line is fitted where α is 30,000 to 200,000 per cm, and no gap is given where it ends well below the cells' lowest transitions. The index is at 633 nm, from ε∞ in a finite field, with that spectrum's dispersion.", "check_against_measurements": {"summary": "Against measurements on dense films and bulk glasses of oxides and oxynitrides, this method's mean error, and its root-mean-square error in a change, were: density 1% low and 5% (45 cases); Young's modulus 18% low and 21% (29 cases); index 1% high and 3% (34 cases); dielectric constant κ 3% low and 37% (76 cases); Tauc gap 13% low and 23% (31 cases, and 1 with no value). Over amorphous materials of all sorts, they were 1% high and 2% for 50 bond lengths, and 1% high and 13% for 53 coordination numbers. No formation energy or thermal conductivity was compared.", "properties": {"density": {"bar": "met", "least_change_taken_as_resolved": "12%"}, "Young's modulus": {"bar": "missed, with an error in a change of 21% (23% among films), against a bar of 11% and 64% for predicting no change", "least_change_taken_as_resolved": "26%"}, "refractive index": {"bar": "missed, with an error in a change of 4.1% among films, against a bar of 3.5% and 19% for predicting no change", "least_change_taken_as_resolved": "7%"}, "dielectric constant κ": {"bar": "missed, with an error in a change of 37% (45% among films), against a bar of 15% and 90% for predicting no change", "least_change_taken_as_resolved": "57%"}, "Tauc gap": {"bar": "missed, with an error in a change of 23%, against a bar of 9% and 39% for predicting no change", "least_change_taken_as_resolved": "26%"}, "mean bond length": {"bar": "missed, with an error in a change of 2.7% among films, against a bar of 2% and 22% for predicting no change", "least_change_taken_as_resolved": "4%"}, "mean coordination number": {"bar": "missed, with an error in a change of 13% (15% among films), against a bar of 10% and 69% for predicting no change", "least_change_taken_as_resolved": "17%"}}}, "atoms_in_the_cell": {"La": 12, "N": 40, "O": 18, "Si": 30}, "density_g_per_cm3": 4.294, "youngs_modulus_gpa": 156.548, "mean_coordination": 4.833, "mean_bond_length_angstrom": 2.073, "formation_energy_ev_per_atom": -1.906, "static_dielectric_constant": 12.918, "refractive_index": 2.073, "tauc_gap_ev": 4.288, "bulk_modulus_gpa": 119.757, "shear_modulus_gpa": 61.05, "electronic_dielectric_constant": 4.154, "hse06_gap_between_levels_at_gamma_ev": 4.071, "failures": [], "structure_from_the_learned_potential": {"cubic_cell_side_angstrom": 10.912, "positions_angstrom": {"La": [[0.621, 8.862, 4.636], [1.273, 3.441, 4.927], [1.449, 5.745, 2.207], [7.044, 6.09, 8.58], [6.82, 6.91, 4.918], [6.457, 0.086, 4.463], [8.408, 9.934, 9.598], [1.205, 9.147, 8.53], [3.354, 0.872, 0.901], [9.957, 1.01, 6.427], [5.34, 5.105, 1.159], [2.919, 0.383, 6.057]], "N": [[2.214, 7.72, 6.729], [9.991, 6.256, 0.896], [7.98, 4.042, 1.696], [3.693, 5.718, 8.299], [4.88, 6.181, 3.228], [9.223, 10.203, 4.777], [2.381, 10.469, 2.747], [4.411, 10.201, 10.245], [9.673, 2.599, 0.024], [3.995, 8.427, 1.417], [3.329, 5.797, 5.576], [9.517, 6.087, 8.584], [6.2, 8.555, 3.2], [10.496, 3.415, 2.782], [7.888, 0.196, 2.584], [1.223, 5.025, 7.065], [1.104, 1.519, 1.429], [1.008, 8.111, 1.875], [10.296, 8.303, 10.329], [2.751, 0.607, 8.589], [0.696, 6.301, 4.544], [6.493, 2.663, 6.794], [4.833, 10.213, 7.352], [9.322, 7.599, 5.438], [7.237, 6.682, 1.267], [7.016, 1.493, 0.44], [2.136, 3.412, 9.105], [3.133, 5.467, 0.079], [7.063, 9.17, 6.006], [7.003, 3.491, 9.838], [3.447, 3.186, 6.695], [5.525, 4.135, 4.943], [8.918, 5.58, 3.505], [10.012, 3.363, 8.06], [6.645, 9.408, 0.635], [5.499, 1.489, 9.006], [5.319, 7.406, 6.882], [9.012, 8.649, 2.145], [8.422, 1.309, 8.605], [8.242, 2.997, 4.613]], "O": [[9.379, 9.659, 7.42], [6.884, 8.6, 8.617], [3.04, 4.213, 3.48], [7.424, 5.164, 6.501], [5.082, 7.259, 10.248], [4.629, 2.878, 0.456], [10.662, 10.52, 2.68], [1.171, 1.959, 6.893], [2.673, 7.937, 9.624], [0.88, 10.205, 6.415], [3.137, 8.155, 3.641], [0.843, 5.805, 9.831], [9.912, 4.938, 5.955], [4.697, 1.531, 5.064], [0.203, 1.196, 9.138], [1.033, 1.224, 4.317], [5.273, 0.386, 2.231], [1.054, 3.951, 0.657]], "Si": [[5.014, 8.856, 0.07], [9.138, 10.159, 3.06], [8.908, 3.779, 3.275], [6.966, 2.184, 8.355], [7.161, 3.787, 5.636], [3.761, 6.84, 6.914], [7.286, 8.291, 1.835], [4.196, 5.049, 4.314], [8.037, 2.918, 0.365], [4.407, 0.117, 8.779], [2.502, 8.887, 2.214], [9.897, 6.149, 4.849], [4.91, 2.865, 5.985], [3.549, 6.625, 9.801], [8.562, 5.747, 1.755], [1.837, 4.582, 10.301], [10.3, 6.558, 10.019], [5.803, 2.319, 10.44], [4.65, 7.848, 2.929], [0.031, 2.78, 1.264], [1.625, 1.852, 8.487], [6.669, 0.152, 1.451], [2.744, 4.327, 7.733], [1.701, 6.281, 5.942], [8.743, 9.086, 6.002], [9.781, 2.245, 9.226], [5.945, 8.947, 7.27], [10.368, 4.895, 7.574], [10.355, 8.032, 1.148], [1.04, 0.587, 2.801]]}}, "structure_relaxed_by_dft": {"cubic_cell_side_angstrom": 10.909, "positions_angstrom": {"La": [[0.636, 8.855, 4.638], [1.23, 3.457, 4.922], [1.442, 5.736, 2.202], [7.027, 6.098, 8.541], [6.823, 6.902, 4.896], [6.475, 0.099, 4.489], [8.407, 9.938, 9.597], [1.229, 9.184, 8.535], [3.374, 0.866, 0.928], [9.967, 1.021, 6.419], [5.345, 5.076, 1.17], [2.907, 0.419, 6.027]], "N": [[2.214, 7.717, 6.728], [9.986, 6.265, 0.9], [7.98, 4.043, 1.702], [3.706, 5.722, 8.308], [4.879, 6.181, 3.22], [9.222, 10.21, 4.783], [2.362, 10.456, 2.806], [4.409, 10.21, 10.236], [9.664, 2.586, 0.026], [3.992, 8.447, 1.42], [3.338, 5.791, 5.576], [9.517, 6.089, 8.582], [6.189, 8.559, 3.208], [10.503, 3.419, 2.779], [7.896, 0.208, 2.585], [1.227, 5.018, 7.058], [1.104, 1.502, 1.423], [1.0, 8.107, 1.907], [10.306, 8.311, 10.332], [2.744, 0.6, 8.582], [0.701, 6.287, 4.542], [6.497, 2.662, 6.776], [4.822, 10.212, 7.328], [9.327, 7.594, 5.444], [7.226, 6.676, 1.299], [7.004, 1.495, 0.446], [2.139, 3.411, 9.099], [3.14, 5.458, 0.092], [7.071, 9.163, 6.013], [6.995, 3.494, 9.84], [3.46, 3.187, 6.692], [5.53, 4.129, 4.91], [8.922, 5.568, 3.517], [9.997, 3.362, 8.054], [6.638, 9.412, 0.648], [5.493, 1.495, 8.986], [5.329, 7.399, 6.874], [9.002, 8.644, 2.159], [8.421, 1.31, 8.595], [8.253, 2.972, 4.611]], "O": [[9.386, 9.656, 7.427], [6.865, 8.616, 8.628], [3.024, 4.209, 3.474], [7.425, 5.16, 6.481], [5.087, 7.262, 10.256], [4.614, 2.867, 0.446], [10.649, 10.506, 2.662], [1.179, 1.969, 6.884], [2.668, 7.932, 9.639], [0.892, 10.214, 6.401], [3.139, 8.138, 3.649], [0.843, 5.79, 9.836], [9.915, 4.933, 5.955], [4.703, 1.535, 5.035], [0.201, 1.192, 9.122], [0.988, 1.229, 4.319], [5.276, 0.399, 2.242], [1.054, 3.935, 0.654]], "Si": [[5.016, 8.867, 0.066], [9.13, 10.154, 3.069], [8.911, 3.767, 3.276], [6.965, 2.184, 8.343], [7.163, 3.779, 5.615], [3.766, 6.843, 6.913], [7.278, 8.294, 1.85], [4.191, 5.048, 4.303], [8.027, 2.918, 0.372], [4.403, 0.12, 8.763], [2.498, 8.886, 2.232], [9.903, 6.147, 4.854], [4.912, 2.868, 5.967], [3.554, 6.62, 9.81], [8.562, 5.749, 1.768], [1.843, 4.572, 10.305], [10.304, 6.564, 10.018], [5.798, 2.313, 10.427], [4.649, 7.847, 2.923], [0.031, 2.768, 1.263], [1.629, 1.855, 8.483], [6.675, 0.153, 1.458], [2.755, 4.332, 7.729], [1.712, 6.279, 5.936], [8.749, 9.084, 6.003], [9.773, 2.24, 9.222], [5.939, 8.945, 7.262], [10.372, 4.892, 7.58], [10.346, 8.035, 1.158], [1.022, 0.58, 2.802]]}}, "run_times": ["melt and quench on the learned potential PET-MAD-S 1.6 (with VASP's single points, to correct its pressure), 6 runs (98 to 100 atoms): 6,746 to 7,704 s each on 4 vCPUs (AMD EPYC).", "r²SCAN+rVV10 relaxation in VASP, 6 runs (98 to 100 atoms): 298 to 1,085 s each on 16 vCPUs (AMD EPYC, Intel Xeon).", "r²SCAN response to a field in VASP, 4 runs (98 to 100 atoms): 1,484 to 2,953 s each on 16 vCPUs (AMD EPYC, Intel Xeon).", "r²SCAN+rVV10 force constants in VASP, 4 runs (98 to 100 atoms): 539 to 1,077 s each on 16 vCPUs (AMD EPYC).", "r²SCAN+rVV10 elastic constants in VASP, 6 runs (98 to 100 atoms): 938 to 1,496 s each on 16 vCPUs (AMD EPYC).", "HSE06 levels in VASP, 4 runs (98 to 100 atoms): 151 to 305 s each on 16 vCPUs (AMD EPYC, Intel Xeon).", "r²SCAN optical spectrum in VASP, 4 runs (98 to 100 atoms): 775 to 886 s each on 16 vCPUs (AMD EPYC).", "r²SCAN response to a field in VASP (again, by damped steps, as the Born charges had missed their sum rule) (100 atoms): 3,096 s on 16 vCPUs (AMD EPYC)."]}